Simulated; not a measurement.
{"formula": "Sr3Sn2O7", "space_group": "I4/mmm", "property": "relaxed structure and formation energy", "method": {"name": "r²SCAN", "program": "dft", "known_error": "On oxides and halides in our tests, it missed measured formation enthalpies by 0.07 eV per atom and volumes by 1% on average. Its competing phases and elements may have used any of our builds. Put on one zero, their energies agreed within 0.13 meV per atom in nine of ten, but about one magnetic run in fifty ended in another state."}, "notes": ["A learned potential took the relaxation's first steps, and DFT finished it. No distortion of lower symmetry was looked for, except any that an order of spins or orbitals brings, so the crystal may be unstable against one.", "The values with spin–orbit coupling rest on a further run, with no atom moved. All the others leave it out.", "The hull is built from a list of measured and predicted phases of these elements, in the same method. Most of those were relaxed by a learned potential and then loosely by DFT, which in a few left the potential's cell as it was.", "A label such as Sr1 counts that element's sites, in the structure's order.", "The formation energy is relative to fcc Sr (ferromagnetic in r²SCAN, unlike the real metal; the moments lower that metal by about 8 meV per Sr atom), grey Sn and O₂ molecules.", "The gap in r²SCAN is typically 20 to 30% too narrow, by our tests."], "structure": {"cell": {"a": 4.063, "c": 20.671}, "sites": [["Sr", "2a", 0, 0, 0], ["Sr", "4e", 0, 0, 0.1857], ["Sn", "4e", 0, 0, 0.4011], ["O", "2b", 0, 0, 0.5], ["O", "4e", 0, 0, 0.3021], ["O", "8g", 0, 0.5, 0.097]], "relaxed_in": "r²SCAN", "before_relaxation": {"source": "a calculated one from the Alexandria database", "space_group": "I4/mmm", "cell": {"a": 4.12, "c": 20.845}, "sites": [["Sr", "2a", 0, 0, 0], ["Sr", "4e", 0, 0, 0.1857], ["Sn", "4e", 0, 0, 0.4007], ["O", "2b", 0, 0, 0.5], ["O", "4e", 0, 0, 0.3015], ["O", "8g", 0, 0.5, 0.0973]]}}, "values": {"formation_energy_eV_per_atom": -2.562, "energy_above_hull_meV_per_atom": 14, "cohesive_energy_eV_per_atom": 5.21, "band_gap_eV": 2.96, "gap_is_direct": false, "least_direct_gap_eV": 3.45, "density_g_per_cm3": 5.96, "volume_Å3_per_atom": 14.22, "magnetic_order": "none", "formation_energy_with_spin_orbit_eV_per_atom": -2.558, "band_gap_with_spin_orbit_eV": 2.97, "least_direct_gap_with_spin_orbit_eV": 3.44, "dimensions_of_bonding": 3, "is_polar": false, "nearest_neighbours_Å": {"Sn–O": 2.03, "Sr–O": 2.41}, "neighbours": {"Sr1": "12 O (8 at 2.85 and 4 at 2.87 Å) [SrO₁₂ cuboctahedron]", "Sr2": "9 O (1 at 2.41, 4 at 2.74 and 4 at 2.88 Å)", "Sn": "6 O (4 at 2.03 and 2 at 2.05 Å) [SnO₆ octahedron]", "O1": "2 Sn at 2.05 Å (180° apart) and 4 Sr at 2.87 Å", "O2": "1 Sn at 2.05 Å and 5 Sr (1 at 2.41 and 4 at 2.88 Å)", "O3": "2 Sn at 2.03 Å (178° apart) and 4 Sr (2 at 2.74 and 2 at 2.85 Å)"}, "shortest_distances_of_other_pairs_Å": {"Sr–Sn": 3.39, "Sr–Sr": 3.84}, "lowest_mixture_of_other_formulas": [{"formula": "Sr2SnO4", "space_group": "P4_2/ncm", "share_of_atoms": 0.583, "formation_energy_eV_per_atom": -2.642, "structure_is_from": "the Materials Project"}, {"formula": "SrSnO3", "space_group": "Pnma", "share_of_atoms": 0.417, "formation_energy_eV_per_atom": -2.482, "structure_is_from": "the Materials Project"}], "energy_above_that_mixture_meV_per_atom": 14}, "measured": ["Measured on Sr3Sn2O7 (Cmcm): volume 14.12 Å³/atom (diffraction)."], "notes_on_the_results": {"notes": ["Through its 12 O, Sr1 shares faces with 6 Sr and 8 Sn, and corners with 12 Sr. Through its 9 O, Sr2 shares faces with 5 Sr and 4 Sn, edges with 4 Sr, and corners with 8 Sr and 1 Sn. Through its 6 O, Sn shares faces with 8 Sr, and corners with 1 Sr and 5 Sn (Sn–O–Sn 178 to 180°).", "Another structure of this formula, one from the Materials Project in space group Cmcm, lies 13 meV per atom below the crystal. That structure has a formation energy of −2.574 eV per atom and 14.2 Å³ per atom, and is listed with 24 atoms in its primitive cell. On its own mesh of k-points, that structure's gap is 3.1 eV in r²SCAN. The Materials Project or the COD lists a sample in that space group.", "No moments survive from a start with parallel spins.", "The band gap is indirect, from the zone-boundary point k = (0.5, 0.5, 0) to Γ. The least direct gap lies at Γ. Here k is in the reciprocal axes of the conventional cell."]}, "run_times": {"relaxation_and_ground_state": ["The learned potential PET-MAD, first guess at the structure, which DFT may not use (12 atoms): 17 s on 4 vCPUs (AMD EPYC).", "r²SCAN single point, 3 runs (12 atoms): from 8 s (49 k-points) to 11 s (243 k-points) on 4 vCPUs (AMD EPYC), summing to 28 s.", "r²SCAN relaxation (12 atoms, 64 k-points, 5 steps): 11 s on 4 vCPUs (AMD EPYC).", "r²SCAN single point with band energies, 2 runs (12 atoms, 64 k-points): 6 s (bands at 7 k-points) and 10 s (bands at 52 k-points) on 4 vCPUs (AMD EPYC).", "r²SCAN+SOC single point with band energies (12 atoms, 49 k-points, bands at 9 k-points): 17 s on 4 vCPUs (AMD EPYC).", "Together these used 5.9 vCPU-minutes."]}}